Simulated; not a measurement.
{"material": "Er₃Si₅ on AlGaAs₂(001)", "family": "semiconductors under one contact", "design": {"semiconductor": "AlGaAs2", "face": "(001)", "contact": "Er3Si5"}, "name": "Er₃Si₅ on AlGaAs₂(001)", "semiconductor": "AlGaAs2", "semiconductor_face": "(001)", "contact": "Er3Si5", "contact_structure": "AlB₂ type with ordered vacancies", "contact_space_group": "P-62m", "spin": "none, so any magnetic order is left out", "terminating_element": null, "segregated_element": null, "method": "Periodic cells of alternating semiconductor and contact, each with two interfaces and its own orientation of the contact, which takes the strain. The learned potential PET-MAD chose each cell's endings and arrangement. Our DFT code then relaxed all but the semiconductor's middle in r²SCAN (PAW, 480 eV). A barrier joins r²SCAN's Fermi level to the bulk's HSE06 band edges through the electrostatic potential in that middle, with spin–orbit coupling in the valence edge. It and the interface energy are means of the cell's two interfaces. The interface energy is against the bulk semiconductor and the strained contact, whose strain energy is the learned potential's, at the chemical potentials given, which are in the middle of any range that is left free, and against the pure element for any added atoms. That with no reservoir has each cell at the potentials that favour it least, of those that the two crystals allow with the difference between the two mixed elements held as given. A relaxation has settled once its forces are under 0.12 eV/Å and the next step promises under 0.03 eV, or once they are under 0.35 eV/Å and two steps have gained under 0.03 eV.", "check_against_measurements": {"summary": "The calculated electron barriers were compared with 84 published values, for cleanly laid metals and a few silicides on 16 semiconductors, and their difference between two semiconductors under one contact was 0.42 eV off (root mean square), or 0.38 eV without two partly finished cases. Diamond, SiC, GaN and ZnO were then set aside, as their barriers had been 0.6 to 1.2 eV off in separate checks of changing the contact, and on the other eleven it was 0.30 eV off, against 0.58 eV for predicting none, with barriers that were 0.16 eV too low on average, and nearly 0.4 eV on ZnS, ZnTe and CdTe. The difference between two contacts on one III–V crystal was worse than predicting none, and so was that between two nitrides or other such compounds on Si or Ge. On Ge, counting a later comparison, six of the seven contacts that were calculated under 0.35 eV measure 0.49 to 0.60. The ordered alloys, InAs, GaSb, AlSb, AlP, BP, BAs, BeTe, CdSe, the polar faces of CdS, compound contacts on any of these but Si and Ge, hole barriers, interface energies and the effect of changing the face are unchecked.", "properties": {"electron barrier": {"bar": "missed, with an error in a change of 0.42 eV, against a bar of 0.40 and 1.50 for predicting no change, once two partly finished cases are counted", "least_change_taken_as_resolved": "0.45 eV"}}, "failed": {"a barrier's change between two contacts on one III–V crystal": "an error in a change of 0.22 eV, against a bar of 0.40 and 0.17 for predicting no change", "a barrier's change between two nitrides or other such compounds on Si or Ge": "an error in a change of 0.36 eV, against a bar of 0.40 and 0.26 for predicting no change"}}, "known_limit": "Where our DFT code holds a lanthanide's 4f shell in the core, it uses pslibrary's PAW files with an added f projector. That projector was set by agreement with VASP, so a repeat in VASP isn't wholly independent.", "notes": ["arsenic's chemical potential is against its layers as r²SCAN relaxed them, which lie much further apart than in grey arsenic", "the 4f electrons of Er are held in the core, as for a trivalent atom", "every interface is clean and at 0 K; the search lets the outer 3 to 4 Å of each crystal mix, which for a reactive metal can take up most or all of the contact, as that may be only 11 Å thick", "the search is short and can miss the lowest arrangement, and the barriers have no image lowering or band bending", "the k-mesh is shifted to leave out the zone's centre, so states at a band's very edge aren't sampled; a negative barrier means that the Fermi level lies in the band, and its size is rough", "VASP supplied the band edges' small steps from the k-mesh to the true extrema, and the spin–orbit shift", "the learned potential was given Y in place of Er", "the two mixed elements' chemical potentials differ as the energies of formation of AlAs and GaAs do, or as nearly as the contact allows", "AlGaAs₂ is an ordered crystal, which stands for the alloy with equal parts", "a parent compound's calculated gap is 0.2 to 0.4 eV too narrow, so this crystal's is probably narrower than the real alloy's"], "caution": "Some of these results are doubtful; see the notes after them.", "electron_barrier_eV": 0.41, "hole_barrier_eV": 1.33, "hse06_band_gap_eV": 1.74, "interface_energy_J_per_m2": -0.04, "interface_energy_with_no_reservoir_J_per_m2": 0.75, "values_are": "means over the cells", "cells_without_a_result": 0, "barrier_standard_error_eV": 0.19, "barrier_standard_error_is": "from these cells' scatter", "chemical_potentials_against_the_elements_eV": {"Al": -0.79, "Ga": -0.45, "As": -0.45, "Er": -0.93, "Si": -0.56}, "cells": [{"contact_face": "(11-20)", "contact_strains_percent": [6.6, -2.5], "area_angstrom2": 96.7, "formula": "Al24As55Er31Ga24Si40", "electron_barrier_eV": 0.6, "hole_barrier_eV": 1.14, "interface_energy_J_per_m2": -0.06, "rough_electron_barriers_at_the_semiconductors_upper_and_lower_faces_from_the_field_in_its_middle_eV": [0.94, 0.25], "k_mesh": [4, 2, 1], "largest_force_eV_per_angstrom": 0.112, "relaxation_settled": true, "thickest_mixed_layer_angstrom": 4.3, "contact_atoms": 71, "contact_atoms_over_3.6_angstrom_from_the_semiconductors": 46, "structure_from_the_learned_potential": {"lattice_angstrom": [[0.0, 8.029, 0.0], [-12.044, 0.0, 0.0], [2.038, 3.89, 39.676]], "species": ["Si", "Si", "Si", "Si", "Si", "Si", "Si", "Si", "Si", "Si", "Er", "Er", "Er", "Er", "Er", "Er", "As", "As", "As", "As", "As", "As", "Al", "Al", "Al", "Al", "Al", "Al", "As", "As", "As", "As", "As", "As", "Ga", "Ga", "Ga", "Ga", "Ga", "Ga", "As", "As", "As", "As", "As", "As", "Al", "Al", "Al", "Al", "Al", "Al", "As", "As", "As", "As", "As", "As", "Ga", "Ga", "Ga", "Ga", "Ga", "Ga", "As", "As", "As", "As", "As", "As", "Al", "Al", "Al", "Al", "Al", "Al", "As", "As", "As", "As", "As", "As", "Ga", "Ga", "Ga", "Ga", "Ga", "Ga", "As", "As", "As", "As", "As", "As", "Al", "Al", "Al", "Al", "Al", "Al", "As", "As", "As", "As", "As", "As", "Ga", "Er", "Ga", "Ga", "Ga", "Ga", "Ga", "As", "As", "As", "As", "As", "As", "Er", "Er", "Er", "Er", "Er", "Er", "As", "Si", "Si", "Si", "Si", "Si", "Si", "Si", "Si", "Si", "Si", "Er", "Er", "Er", "Er", "Er", "Er", "Si", "Si", "Si", "Si", "Si", "Si", "Si", "Si", "Si", "Si", "Er", "Er", "Er", "Er", "Er", "Er", "Si", "Si", "Si", "Si", "Si", "Si", "Si", "Si", "Si", "Si", "Er", "Er", "Er", "Er", "Er", "Er"], "cartesian_positions_angstrom": [[-8.038, 0.009, -17.236], [-8.042, 4.023, -15.272], [-4.001, 0.008, -14.911], [-0.196, 0.008, -14.873], [-3.805, 4.022, -14.861], [-0.232, 4.023, -14.87], [-7.897, 0.006, -14.887], [-10.048, 4.02, -13.992], [-10.061, 0.005, -13.935], [-6.037, 4.019, -13.905], [-4.032, 6.053, -12.748], [-4.031, 1.992, -12.75], [-8.076, 2.05, -12.808], [-11.972, 2.017, -12.714], [-11.973, 6.027, -12.713], [-8.076, 5.995, -12.806], [-2.008, 4.023, -11.621], [-6.056, 0.009, -11.617], [-1.986, 0.008, -11.605], [-10.011, 0.009, -11.329], [-6.03, 4.024, -11.38], [-10.008, 4.024, -11.347], [-2.001, 6.028, -10.013], [-2.001, 2.022, -10.013], [-6.034, 6.151, -9.946], [-6.034, 1.901, -9.947], [-10.022, 6.031, -9.825], [-10.022, 2.018, -9.825], [-4.004, 2.003, -8.584], [-4.004, 6.036, -8.584], [-0.035, 2.016, -8.534], [-0.036, 6.021, -8.535], [-7.996, 6.035, -8.494], [-7.996, 2.005, -8.494], [-4.016, 4.019, -7.135], [-3.999, 8.034, -7.114], [-0.02, 4.019, -7.083], [-0.02, 8.033, -7.093], [-8.003, 4.02, -7.064], [-8.02, 8.035, -7.045], [-10.051, 0.0, -5.682], [-10.037, 4.015, -5.69], [-5.996, 0.0, -5.68], [-5.995, 4.015, -5.682], [-2.013, 0.0, -5.681], [-2.027, 4.015, -5.69], [-10.037, 6.022, -4.256], [-10.037, 2.007, -4.256], [-6.022, 6.022, -4.256], [-6.022, 2.007, -4.256], [-2.007, 6.022, -4.256], [-2.007, 2.007, -4.256], [-8.029, 6.022, -2.844], [-8.029, 2.007, -2.844], [-4.015, 6.022, -2.844], [-4.015, 2.007, -2.844], [-12.044, 6.022, -2.844], [-12.044, 2.007, -2.844], [-8.029, 0.0, -1.422], [-8.029, 4.015, -1.422], [-4.015, 0.0, -1.422], [-4.015, 4.015, -1.422], [0.0, 0.0, -1.422], [0.0, 4.015, -1.422], [-10.037, 0.0, 0.0], [-10.037, 4.015, 0.0], [-6.022, 0.0, 0.0], [-6.022, 4.015, 0.0], [-2.007, 0.0, 0.0], [-2.007, 4.015, 0.0], [-10.037, 6.022, 1.411], [-10.037, 2.007, 1.411], [-6.022, 6.022, 1.411], [-6.022, 2.007, 1.411], [-2.007, 6.022, 1.411], [-2.007, 2.007, 1.411], [-8.029, 6.022, 2.822], [-8.029, 2.007, 2.822], [-4.015, 6.022, 2.822], [-4.015, 2.007, 2.822], [-12.044, 6.022, 2.822], [-12.044, 2.007, 2.822], [-8.029, 0.0, 4.245], [-8.029, 4.015, 4.245], [-4.015, 0.0, 4.245], [-4.015, 4.015, 4.245], [0.0, 0.0, 4.245], [0.0, 4.015, 4.245], [-10.028, -0.004, 5.667], [-10.016, 4.046, 5.704], [-6.022, -0.028, 5.668], [-6.012, 4.01, 5.669], [-2.017, -0.023, 5.67], [-2.032, 4.006, 5.667], [-6.04, 1.998, 7.045], [-2.06, 1.993, 7.054], [-9.99, 2.0, 7.061], [-2.045, 5.999, 7.088], [-6.075, 5.994, 7.097], [-9.96, 6.07, 7.147], [-0.013, 2.042, 8.435], [-12.045, 5.986, 8.471], [-8.01, 1.96, 8.56], [-4.056, 1.94, 8.563], [-4.063, 6.044, 8.576], [-7.98, 6.182, 8.631], [-0.631, 8.016, 9.662], [-6.198, 0.083, 9.937], [-7.998, 4.067, 9.871], [-3.09, 7.994, 9.929], [-0.043, 4.011, 9.957], [-4.011, 3.99, 9.992], [-9.883, 1.07, 10.377], [-6.046, 3.848, 11.329], [-10.025, 3.834, 11.285], [-2.011, 3.929, 11.379], [-4.122, 7.945, 12.215], [-11.98, 7.952, 12.16], [-8.085, 7.88, 12.205], [-5.992, 5.916, 13.366], [-6.009, 1.873, 13.415], [-2.014, 1.814, 13.338], [-2.028, 6.001, 13.352], [-10.1, 5.955, 13.368], [-10.096, 1.829, 13.461], [-8.098, 3.912, 14.225], [-3.975, 3.903, 14.354], [-0.033, 3.901, 14.312], [-7.92, 7.92, 14.618], [-0.063, 7.904, 14.617], [-5.678, 7.899, 15.524], [-5.99, 3.898, 15.62], [-2.222, 7.918, 15.631], [-1.986, 3.901, 15.68], [-10.118, 3.903, 15.704], [-10.013, 7.89, 15.727], [-0.021, 1.871, 16.731], [-0.026, 5.918, 16.735], [-8.046, 1.912, 16.793], [-8.042, 5.881, 16.792], [-3.985, 1.93, 16.808], [-3.978, 5.863, 16.811], [-6.016, 3.899, 17.944], [-6.04, 7.91, 17.864], [-1.65, 3.892, 18.085], [-1.832, 7.91, 17.99], [-10.418, 3.897, 18.096], [-10.332, 7.909, 18.085], [-3.895, 3.896, 18.992], [-3.979, 7.912, 19.059], [-8.145, 3.899, 18.963], [-8.101, 7.912, 19.034], [-6.025, 1.901, 20.148], [-6.023, 5.891, 20.151], [-2.03, 1.859, 20.199], [-2.031, 5.933, 20.199], [-9.99, 1.877, 20.207], [-9.99, 5.916, 20.208], [0.002, 3.896, 20.953], [0.018, 7.91, 21.07], [-8.062, 3.893, 21.304], [-7.834, 7.908, 21.411], [-3.946, 3.892, 21.317], [-4.214, 7.91, 21.442], [-10.136, 3.899, 22.428], [-10.048, 7.913, 22.431], [-1.882, 3.898, 22.447], [-1.986, 7.912, 22.438], [0.004, 1.898, 23.501], [0.004, 5.898, 23.502], [-8.047, 1.922, 23.55], [-8.046, 5.87, 23.549], [-3.946, 1.917, 23.585], [-3.948, 5.876, 23.582]]}, "structure_relaxed_in_r2scan": {"lattice_angstrom": [[0.0, 8.029, 0.0], [-12.044, 0.0, 0.0], [2.031, 3.895, 39.401]], "species": ["Si", "Si", "Si", "Si", "Si", "Si", "Si", "Si", "Si", "Si", "Er", "Er", "Er", "Er", "Er", "Er", "As", "As", "As", "As", "As", "As", "Al", "Al", "Al", "Al", "Al", "Al", "As", "As", "As", "As", "As", "As", "Ga", "Ga", "Ga", "Ga", "Ga", "Ga", "As", "As", "As", "As", "As", "As", "Al", "Al", "Al", "Al", "Al", "Al", "As", "As", "As", "As", "As", "As", "Ga", "Ga", "Ga", "Ga", "Ga", "Ga", "As", "As", "As", "As", "As", "As", "Al", "Al", "Al", "Al", "Al", "Al", "As", "As", "As", "As", "As", "As", "Ga", "Ga", "Ga", "Ga", "Ga", "Ga", "As", "As", "As", "As", "As", "As", "Al", "Al", "Al", "Al", "Al", "Al", "As", "As", "As", "As", "As", "As", "Ga", "Er", "Ga", "Ga", "Ga", "Ga", "Ga", "As", "As", "As", "As", "As", "As", "Er", "Er", "Er", "Er", "Er", "Er", "As", "Si", "Si", "Si", "Si", "Si", "Si", "Si", "Si", "Si", "Si", "Er", "Er", "Er", "Er", "Er", "Er", "Si", "Si", "Si", "Si", "Si", "Si", "Si", "Si", "Si", "Si", "Er", "Er", "Er", "Er", "Er", "Er", "Si", "Si", "Si", "Si", "Si", "Si", "Si", "Si", "Si", "Si", "Er", "Er", "Er", "Er", "Er", "Er"], "cartesian_positions_angstrom": [[-8.015, 0.004, -17.079], [-8.03, 4.017, -15.286], [-4.005, 0.002, -14.815], [-0.156, 0.003, -14.783], [-3.743, 4.017, -14.752], [-0.251, 4.017, -14.76], [-7.789, 0.003, -14.735], [-10.018, 4.018, -13.986], [-9.995, 0.002, -13.836], [-6.059, 4.017, -13.88], [-4.044, 6.038, -12.723], [-4.043, 1.996, -12.723], [-8.077, 2.108, -12.852], [-11.954, 2.016, -12.718], [-11.953, 6.018, -12.719], [-8.078, 5.926, -12.853], [-2.008, 4.016, -11.564], [-6.056, 0.002, -11.596], [-1.994, 0.002, -11.559], [-10.021, 0.002, -11.375], [-6.009, 4.016, -11.383], [-10.022, 4.015, -11.41], [-2.014, 6.025, -9.997], [-2.014, 2.007, -9.996], [-6.022, 6.15, -9.956], [-6.021, 1.882, -9.956], [-10.047, 6.018, -9.876], [-10.048, 2.014, -9.873], [-4.01, 1.995, -8.554], [-4.01, 6.036, -8.554], [-0.035, 2.009, -8.529], [-0.034, 6.023, -8.53], [-8.014, 6.034, -8.526], [-8.014, 1.998, -8.525], [-4.023, 4.016, -7.132], [-4.002, 8.03, -7.104], [-0.016, 4.016, -7.095], [-0.016, 8.03, -7.1], [-8.014, 4.016, -7.103], [-8.03, 8.03, -7.082], [-10.047, 0.0, -5.682], [-10.035, 4.015, -5.693], [-6.012, 0.0, -5.68], [-6.013, 4.015, -5.685], [-2.01, 0.0, -5.671], [-2.025, 4.015, -5.686], [-10.037, 6.022, -4.256], [-10.037, 2.007, -4.256], [-6.022, 6.022, -4.256], [-6.022, 2.007, -4.256], [-2.007, 6.022, -4.256], [-2.007, 2.007, -4.256], [-8.029, 6.022, -2.844], [-8.029, 2.007, -2.844], [-4.015, 6.022, -2.844], [-4.015, 2.007, -2.844], [-12.044, 6.022, -2.844], [-12.044, 2.007, -2.844], [-8.029, 0.0, -1.422], [-8.029, 4.015, -1.422], [-4.015, 0.0, -1.422], [-4.015, 4.015, -1.422], [0.0, 0.0, -1.422], [0.0, 4.015, -1.422], [-10.037, 0.0, 0.0], [-10.037, 4.015, 0.0], [-6.022, 0.0, 0.0], [-6.022, 4.015, 0.0], [-2.007, 0.0, 0.0], [-2.007, 4.015, 0.0], [-10.037, 6.022, 1.411], [-10.037, 2.007, 1.411], [-6.022, 6.022, 1.411], [-6.022, 2.007, 1.411], [-2.007, 6.022, 1.411], [-2.007, 2.007, 1.411], [-8.029, 6.022, 2.822], [-8.029, 2.007, 2.822], [-4.015, 6.022, 2.822], [-4.015, 2.007, 2.822], [-12.044, 6.022, 2.822], [-12.044, 2.007, 2.822], [-8.029, 0.0, 4.245], [-8.029, 4.015, 4.245], [-4.015, 0.0, 4.245], [-4.015, 4.015, 4.245], [0.0, 0.0, 4.245], [0.0, 4.015, 4.245], [-10.03, 0.001, 5.667], [-10.019, 4.055, 5.71], [-6.021, -0.021, 5.66], [-6.013, 4.026, 5.666], [-2.021, -0.028, 5.672], [-2.034, 4.006, 5.662], [-6.035, 2.006, 7.052], [-2.082, 1.994, 7.071], [-10.001, 2.002, 7.088], [-2.042, 5.99, 7.119], [-6.078, 6.01, 7.126], [-9.956, 6.082, 7.179], [-0.044, 2.042, 8.442], [-12.042, 5.985, 8.497], [-7.989, 1.977, 8.551], [-4.074, 1.944, 8.585], [-4.068, 6.031, 8.594], [-7.974, 6.212, 8.667], [-0.686, 8.019, 9.686], [-6.254, 0.146, 10.022], [-8.001, 4.07, 9.912], [-3.139, 7.984, 9.967], [-0.041, 4.001, 9.996], [-4.035, 3.987, 10.051], [-9.928, 1.08, 10.404], [-6.068, 3.83, 11.397], [-10.032, 3.824, 11.328], [-2.019, 3.928, 11.41], [-4.142, 7.941, 12.264], [-12.027, 7.924, 12.189], [-8.08, 7.883, 12.266], [-6.017, 5.894, 13.446], [-6.03, 1.892, 13.49], [-2.028, 1.837, 13.375], [-2.039, 5.977, 13.39], [-10.098, 5.963, 13.429], [-10.088, 1.831, 13.501], [-8.212, 3.912, 14.321], [-3.968, 3.901, 14.399], [-0.028, 3.906, 14.367], [-7.907, 7.925, 14.64], [-0.052, 7.92, 14.605], [-5.647, 7.898, 15.547], [-5.966, 3.898, 15.622], [-2.23, 7.918, 15.635], [-1.959, 3.897, 15.707], [-10.134, 3.901, 15.729], [-10.022, 7.889, 15.748], [-0.012, 1.871, 16.663], [-0.016, 5.923, 16.66], [-8.001, 1.893, 16.748], [-7.992, 5.9, 16.741], [-3.962, 1.937, 16.774], [-3.955, 5.854, 16.775], [-5.996, 3.899, 17.963], [-6.013, 7.913, 17.856], [-1.415, 3.897, 18.13], [-1.709, 7.913, 17.97], [-10.583, 3.9, 18.113], [-10.449, 7.91, 18.063], [-3.781, 3.896, 18.839], [-3.924, 7.911, 18.951], [-8.2, 3.9, 18.818], [-8.129, 7.91, 18.927], [-6.006, 1.923, 20.075], [-6.006, 5.873, 20.076], [-2.049, 1.865, 20.105], [-2.05, 5.929, 20.104], [-9.947, 1.883, 20.099], [-9.948, 5.914, 20.099], [0.013, 3.898, 20.837], [0.033, 7.912, 20.924], [-8.043, 3.898, 21.147], [-7.827, 7.914, 21.277], [-3.945, 3.897, 21.156], [-4.194, 7.912, 21.294], [-10.11, 3.898, 22.267], [-10.029, 7.913, 22.29], [-1.894, 3.898, 22.296], [-1.971, 7.912, 22.31], [0.028, 1.91, 23.3], [0.028, 5.885, 23.301], [-8.014, 1.952, 23.382], [-8.015, 5.845, 23.383], [-3.965, 1.93, 23.384], [-3.964, 5.865, 23.384]]}}, {"contact_face": "(11-20)", "contact_strains_percent": [6.6, -2.5], "area_angstrom2": 96.7, "formula": "Al24As54Er30Ga24Si38", "electron_barrier_eV": 0.22, "hole_barrier_eV": 1.52, "interface_energy_J_per_m2": -0.02, "rough_electron_barriers_at_the_semiconductors_upper_and_lower_faces_from_the_field_in_its_middle_eV": [0.27, 0.17], "k_mesh": [4, 2, 1], "largest_force_eV_per_angstrom": 0.099, "relaxation_settled": true, "thickest_mixed_layer_angstrom": 0.0, "contact_atoms": 68, "contact_atoms_over_3.6_angstrom_from_the_semiconductors": 48, "structure_from_the_learned_potential": {"lattice_angstrom": [[8.029, 0.0, 0.0], [0.0, 12.044, 0.0], [-0.009, 4.024, 38.871]], "species": ["Si", "Si", "Si", "Si", "Si", "Si", "Si", "Si", "Si", "Er", "Er", "Er", "Er", "Er", "Er", "As", "As", "As", "As", "As", "As", "Al", "Al", "Al", "Al", "Al", "Al", "As", "As", "As", "As", "As", "As", "Ga", "Ga", "Ga", "Ga", "Ga", "Ga", "As", "As", "As", "As", "As", "As", "Al", "Al", "Al", "Al", "Al", "Al", "As", "As", "As", "As", "As", "As", "Ga", "Ga", "Ga", "Ga", "Ga", "Ga", "As", "As", "As", "As", "As", "As", "Al", "Al", "Al", "Al", "Al", "Al", "As", "As", "As", "As", "As", "As", "Ga", "Ga", "Ga", "Ga", "Ga", "Ga", "As", "As", "As", "As", "As", "As", "Al", "Al", "Al", "Al", "Al", "Al", "As", "As", "As", "As", "As", "As", "Ga", "Ga", "Ga", "Ga", "Ga", "Ga", "As", "As", "As", "As", "As", "As", "Er", "Er", "Er", "Er", "Er", "Er", "Si", "Si", "Si", "Si", "Si", "Si", "Si", "Si", "Si", "Er", "Er", "Er", "Er", "Er", "Er", "Si", "Si", "Si", "Si", "Si", "Si", "Si", "Si", "Si", "Si", "Er", "Er", "Er", "Er", "Er", "Er", "Si", "Si", "Si", "Si", "Si", "Si", "Si", "Si", "Si", "Si", "Er", "Er", "Er", "Er", "Er", "Er"], "cartesian_positions_angstrom": [[6.024, 5.997, -16.361], [2.011, 6.019, -14.941], [2.01, 10.076, -14.859], [6.027, 10.055, -14.823], [6.028, 2.019, -14.82], [2.015, 1.773, -14.783], [6.023, 4.437, -14.209], [6.025, 7.685, -14.119], [2.007, 3.975, -13.862], [0.012, 5.996, -12.729], [4.009, 5.997, -12.731], [4.028, 9.973, -12.706], [-0.007, 9.973, -12.707], [8.003, 2.081, -12.682], [4.05, 2.084, -12.682], [6.024, 12.037, -11.584], [2.01, 12.048, -11.615], [2.01, 8.047, -11.559], [6.029, 3.998, -11.402], [6.026, 8.075, -11.391], [2.016, 4.014, -11.331], [2.011, 10.074, -9.977], [6.026, 1.927, -9.922], [6.025, 10.134, -9.912], [2.012, 1.86, -9.927], [6.026, 6.034, -9.907], [2.011, 6.16, -9.907], [4.003, 10.055, -8.543], [0.017, 10.055, -8.543], [4.015, 1.99, -8.536], [0.008, 1.991, -8.536], [4.015, 6.037, -8.527], [0.006, 6.036, -8.527], [0.01, 4.012, -7.099], [4.009, 4.012, -7.099], [4.017, 8.052, -7.089], [8.031, 8.052, -7.089], [4.011, 12.04, -7.076], [0.008, 12.041, -7.076], [6.024, -0.002, -5.679], [6.024, 4.013, -5.697], [6.024, 8.035, -5.684], [2.01, -0.0, -5.671], [2.01, 4.013, -5.686], [2.01, 8.033, -5.684], [6.022, 10.037, -4.256], [6.022, 2.007, -4.256], [6.022, 6.022, -4.256], [2.007, 10.037, -4.256], [2.007, 2.007, -4.256], [2.007, 6.022, -4.256], [0.0, 10.037, -2.844], [0.0, 2.007, -2.844], [0.0, 6.022, -2.844], [4.015, 10.037, -2.844], [4.015, 2.007, -2.844], [4.015, 6.022, -2.844], [0.0, 0.0, -1.422], [8.029, 4.015, -1.422], [8.029, 8.029, -1.422], [4.015, 12.044, -1.422], [4.015, 4.015, -1.422], [4.015, 8.029, -1.422], [6.022, 0.0, 0.0], [6.022, 4.015, 0.0], [6.022, 8.029, 0.0], [2.007, 0.0, 0.0], [2.007, 4.015, 0.0], [2.007, 8.029, 0.0], [6.022, 10.037, 1.411], [6.022, 2.007, 1.411], [6.022, 6.022, 1.411], [2.007, 10.037, 1.411], [2.007, 2.007, 1.411], [2.007, 6.022, 1.411], [0.0, 10.037, 2.822], [0.0, 2.007, 2.822], [0.0, 6.022, 2.822], [4.015, 10.037, 2.822], [4.015, 2.007, 2.822], [4.015, 6.022, 2.822], [0.0, 0.0, 4.245], [8.029, 4.015, 4.245], [8.029, 8.029, 4.245], [4.015, 12.044, 4.245], [4.015, 4.015, 4.245], [4.015, 8.029, 4.245], [6.023, -0.01, 5.686], [6.023, 3.997, 5.69], [6.022, 8.045, 5.69], [2.008, -0.024, 5.697], [2.008, 4.011, 5.697], [2.008, 8.042, 5.689], [6.02, 6.022, 7.044], [2.005, 6.038, 7.063], [2.005, 1.987, 7.074], [6.02, 1.984, 7.082], [6.019, 10.048, 7.101], [2.004, 10.025, 7.119], [4.02, 6.046, 8.492], [8.019, 6.047, 8.493], [8.031, 1.95, 8.519], [4.008, 1.95, 8.52], [4.019, 10.044, 8.562], [8.018, 10.042, 8.562], [8.026, 4.007, 9.814], [4.015, 4.008, 9.814], [4.146, 8.02, 9.933], [7.891, 8.019, 9.935], [0.007, -0.01, 10.01], [4.002, -0.009, 10.011], [2.006, 4.023, 11.405], [6.02, 4.017, 11.401], [2.004, 8.01, 11.423], [6.019, 0.003, 11.612], [6.017, 7.987, 11.636], [2.003, -0.017, 11.65], [7.979, 10.016, 12.693], [4.052, 10.017, 12.694], [8.02, 2.019, 12.691], [4.012, 2.019, 12.692], [3.986, 5.991, 12.752], [8.045, 5.99, 12.752], [2.002, 3.927, 13.904], [2.003, 8.135, 13.895], [6.015, 3.993, 13.885], [2.001, 10.5, 14.708], [6.018, 10.01, 14.884], [2.002, 1.717, 14.857], [6.018, 1.85, 14.874], [6.015, 6.125, 14.898], [2.0, 6.016, 15.01], [4.017, 3.975, 16.032], [8.014, 3.976, 16.031], [4.036, 7.991, 16.067], [7.996, 7.992, 16.067], [4.057, 0.005, 16.103], [7.976, 0.004, 16.102], [6.016, 10.014, 17.188], [2.001, 9.994, 17.08], [6.015, 2.199, 17.262], [2.0, 2.176, 17.232], [6.017, 5.775, 17.273], [2.002, 5.642, 17.383], [6.018, 12.087, 18.326], [2.003, 12.064, 18.279], [6.018, 7.942, 18.309], [2.003, 7.91, 18.25], [4.001, 10.015, 19.435], [8.032, 10.015, 19.436], [4.006, 1.951, 19.443], [8.027, 1.951, 19.444], [4.02, 6.052, 19.462], [8.013, 6.053, 19.462], [6.017, 3.995, 20.33], [2.001, 4.004, 20.237], [6.016, 8.162, 20.658], [2.002, 8.12, 20.599], [6.019, 11.883, 20.668], [2.005, 11.914, 20.623], [6.016, 5.978, 21.69], [2.002, 5.934, 21.676], [6.016, 2.01, 21.685], [2.001, 2.062, 21.673], [4.012, 3.995, 22.754], [8.021, 3.997, 22.753], [3.934, 7.949, 22.797], [8.098, 7.949, 22.796], [3.947, 0.049, 22.807], [8.087, 0.047, 22.806]]}, "structure_relaxed_in_r2scan": {"lattice_angstrom": [[8.029, 0.0, 0.0], [0.0, 12.044, 0.0], [-0.011, 3.988, 38.577]], "species": ["Si", "Si", "Si", "Si", "Si", "Si", "Si", "Si", "Si", "Er", "Er", "Er", "Er", "Er", "Er", "As", "As", "As", "As", "As", "As", "Al", "Al", "Al", "Al", "Al", "Al", "As", "As", "As", "As", "As", "As", "Ga", "Ga", "Ga", "Ga", "Ga", "Ga", "As", "As", "As", "As", "As", "As", "Al", "Al", "Al", "Al", "Al", "Al", "As", "As", "As", "As", "As", "As", "Ga", "Ga", "Ga", "Ga", "Ga", "Ga", "As", "As", "As", "As", "As", "As", "Al", "Al", "Al", "Al", "Al", "Al", "As", "As", "As", "As", "As", "As", "Ga", "Ga", "Ga", "Ga", "Ga", "Ga", "As", "As", "As", "As", "As", "As", "Al", "Al", "Al", "Al", "Al", "Al", "As", "As", "As", "As", "As", "As", "Ga", "Ga", "Ga", "Ga", "Ga", "Ga", "As", "As", "As", "As", "As", "As", "Er", "Er", "Er", "Er", "Er", "Er", "Si", "Si", "Si", "Si", "Si", "Si", "Si", "Si", "Si", "Er", "Er", "Er", "Er", "Er", "Er", "Si", "Si", "Si", "Si", "Si", "Si", "Si", "Si", "Si", "Si", "Er", "Er", "Er", "Er", "Er", "Er", "Si", "Si", "Si", "Si", "Si", "Si", "Si", "Si", "Si", "Si", "Er", "Er", "Er", "Er", "Er", "Er"], "cartesian_positions_angstrom": [[6.023, 6.019, -16.453], [2.009, 6.059, -14.875], [2.009, 10.083, -14.708], [6.024, 10.142, -14.694], [6.024, 2.096, -14.697], [2.009, 1.71, -14.644], [6.024, 4.664, -14.22], [6.024, 7.749, -13.983], [2.009, 3.993, -13.812], [0.035, 5.996, -12.738], [3.984, 5.996, -12.739], [4.037, 9.957, -12.655], [-0.019, 9.957, -12.655], [8.013, 2.092, -12.647], [4.035, 2.092, -12.647], [6.024, 12.04, -11.562], [2.009, 12.018, -11.588], [2.009, 8.052, -11.537], [6.024, 3.977, -11.435], [6.024, 8.082, -11.365], [2.009, 3.972, -11.325], [2.008, 10.056, -9.968], [6.023, 1.92, -9.926], [6.023, 10.159, -9.915], [2.008, 1.822, -9.931], [6.023, 5.995, -9.963], [2.009, 6.144, -9.948], [4.005, 10.05, -8.525], [0.011, 10.05, -8.525], [4.011, 1.978, -8.52], [0.005, 1.978, -8.52], [4.017, 6.023, -8.541], [-0.001, 6.023, -8.541], [0.009, 4.01, -7.118], [4.007, 4.01, -7.118], [4.022, 8.032, -7.11], [8.024, 8.032, -7.11], [4.01, 12.033, -7.08], [0.007, 12.033, -7.08], [6.023, -0.003, -5.667], [6.023, 4.013, -5.692], [6.023, 8.03, -5.676], [2.008, -0.0, -5.657], [2.008, 4.013, -5.681], [2.008, 8.029, -5.685], [6.022, 10.037, -4.256], [6.022, 2.007, -4.256], [6.022, 6.022, -4.256], [2.007, 10.037, -4.256], [2.007, 2.007, -4.256], [2.007, 6.022, -4.256], [0.0, 10.037, -2.844], [0.0, 2.007, -2.844], [0.0, 6.022, -2.844], [4.015, 10.037, -2.844], [4.015, 2.007, -2.844], [4.015, 6.022, -2.844], [0.0, 0.0, -1.422], [8.029, 4.015, -1.422], [8.029, 8.029, -1.422], [4.015, 12.044, -1.422], [4.015, 4.015, -1.422], [4.015, 8.029, -1.422], [6.022, 0.0, 0.0], [6.022, 4.015, 0.0], [6.022, 8.029, 0.0], [2.007, 0.0, 0.0], [2.007, 4.015, 0.0], [2.007, 8.029, 0.0], [6.022, 10.037, 1.411], [6.022, 2.007, 1.411], [6.022, 6.022, 1.411], [2.007, 10.037, 1.411], [2.007, 2.007, 1.411], [2.007, 6.022, 1.411], [0.0, 10.037, 2.822], [0.0, 2.007, 2.822], [0.0, 6.022, 2.822], [4.015, 10.037, 2.822], [4.015, 2.007, 2.822], [4.015, 6.022, 2.822], [0.0, 0.0, 4.245], [8.029, 4.015, 4.245], [8.029, 8.029, 4.245], [4.015, 12.044, 4.245], [4.015, 4.015, 4.245], [4.015, 8.029, 4.245], [6.022, -0.001, 5.673], [6.022, 4.005, 5.678], [6.022, 8.043, 5.676], [2.007, -0.014, 5.686], [2.007, 4.015, 5.688], [2.007, 8.037, 5.679], [6.021, 6.026, 7.077], [2.006, 6.038, 7.101], [2.006, 1.995, 7.106], [6.021, 1.995, 7.108], [6.02, 10.049, 7.115], [2.005, 10.027, 7.133], [4.025, 6.052, 8.515], [8.017, 6.052, 8.515], [8.028, 1.959, 8.534], [4.013, 1.959, 8.534], [4.021, 10.05, 8.559], [8.018, 10.049, 8.559], [8.023, 4.01, 9.876], [4.016, 4.011, 9.876], [4.152, 8.039, 9.985], [7.884, 8.038, 9.986], [0.002, -0.011, 10.055], [4.004, -0.01, 10.055], [2.005, 4.034, 11.439], [6.019, 4.023, 11.428], [2.002, 7.998, 11.464], [6.017, 0.013, 11.645], [6.017, 7.989, 11.652], [2.002, -0.007, 11.683], [7.982, 10.036, 12.746], [4.047, 10.036, 12.746], [8.027, 2.037, 12.746], [4.001, 2.037, 12.746], [3.965, 5.966, 12.809], [8.063, 5.966, 12.808], [1.998, 3.907, 13.939], [1.999, 8.14, 13.895], [6.013, 3.994, 13.886], [1.999, 10.462, 14.722], [6.014, 9.985, 14.851], [1.999, 1.712, 14.855], [6.013, 1.82, 14.85], [6.014, 6.163, 14.875], [1.999, 6.013, 14.991], [4.01, 3.982, 15.974], [8.015, 3.982, 15.974], [4.004, 7.993, 16.049], [8.023, 7.993, 16.05], [4.041, 0.003, 16.067], [7.986, 0.003, 16.066], [6.013, 10.017, 17.131], [1.999, 10.013, 17.048], [6.013, 2.219, 17.21], [1.998, 2.22, 17.205], [6.013, 5.758, 17.223], [1.998, 5.639, 17.329], [6.014, 12.104, 18.227], [1.999, 12.085, 18.197], [6.014, 7.938, 18.212], [1.999, 7.91, 18.179], [4.032, 10.028, 19.348], [7.995, 10.027, 19.349], [4.004, 1.905, 19.372], [8.022, 1.905, 19.372], [4.014, 6.088, 19.381], [8.012, 6.088, 19.382], [6.014, 4.003, 20.205], [1.998, 3.99, 20.127], [6.014, 8.1, 20.526], [1.999, 8.161, 20.496], [6.014, 11.932, 20.537], [1.999, 11.878, 20.532], [6.013, 5.968, 21.552], [1.998, 5.932, 21.562], [6.013, 2.026, 21.55], [1.998, 2.031, 21.557], [4.013, 3.992, 22.56], [8.013, 3.992, 22.56], [3.942, 7.941, 22.636], [8.084, 7.94, 22.636], [3.982, 0.047, 22.649], [8.044, 0.046, 22.649]]}}], "notes_on_the_results": {"notes": ["in cells 1 and 2 the two interfaces together are rich in the semiconductor's anions, as the search could choose among a face's endings and add atoms; a real contact with fewer to draw on could have another barrier", "at electron barriers under 0.18 eV the Fermi level is inside r²SCAN's own conduction band, whose electrons may hold the barrier up", "in 1 of its 2 cells the two crystals have mixed, so the interface isn't abrupt: the barrier there is that of the mixed layer found, and not of the contact's own crystal and face, and the interface energy includes the heat of that reaction, as far as this thin cell and short search let it go", "the search could add or remove atoms at the chemical potentials given, as if from a reservoir, and the interface energy includes what that gained; had the two crystals been their only source, with pure elements left over or the alloy's proportions shifted, the same cells would give 0.75 J/m², or less if those elements reacted in turn", "along (001) this ordered alloy is a stack of pure planes, and the search tried only three of each face's four endings, so which parent compound's layer meets the contact, and a surplus of up to a plane, may come from that limit or from only a slight preference"]}, "run_times": ["structure search with the learned potential PET-MAD, 2 runs (170 to 174 atoms): 573 to 742 s each on 16 vCPUs (AMD EPYC).", "r²SCAN relaxation in our DFT code, 2 runs (170 to 174 atoms): 343 to 377 s each on 16 vCPUs (AMD EPYC).", "r²SCAN single point in our DFT code (174 atoms): 984 s on 16 vCPUs (AMD EPYC).", "r²SCAN single point in our DFT code (170 atoms): 164 s on 16 vCPUs (AMD EPYC)."]}